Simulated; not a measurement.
{"formula": "Zr6NbBi2", "space_group": "P-62m", "property": "relaxed structure and formation energy", "method": {"name": "r²SCAN", "program": "dft", "known_error": "On compounds other than oxides and halides in our tests, it missed measured formation enthalpies by 0.06 eV per atom and volumes by 1.6% on average. Its competing phases and elements may have used any of our builds. Put on one zero, their energies agreed within 0.13 meV per atom in nine of ten, but about one magnetic run in fifty ended in another state."}, "notes": ["A learned potential took the relaxation's first steps, and DFT finished it. No distortion of lower symmetry was looked for, except any that an order of spins or orbitals brings, so the crystal may be unstable against one.", "The values with spin–orbit coupling rest on a further run, with no atom moved. All the others leave it out. In our tests on four compounds of Pb, formation energies lay 0.12 eV per atom below measured enthalpies on average without the coupling, and 0.03 below with it.", "The hull is built from a list of measured and predicted phases of these elements, in the same method. Most of those were relaxed by a learned potential and then loosely by DFT, which in a few left the potential's cell as it was.", "In our tests the cohesive energies of 22 transition metals missed by 0.4 eV per atom on average, and a compound carries its elements' errors in proportion.", "Without spin–orbit coupling, which lowers free atoms of Tl, Pb, Bi and Po, the cohesive energy is too high.", "The states at the Fermi level are averaged over about 0.1 eV.", "A label such as Zr1 counts that element's sites, in the structure's order.", "The formation energy is relative to ω-Zr (lower in r²SCAN than its usual form), bcc Nb and rhombohedral Bi.", "Our list of phases has no other structure of this formula, so none was compared."], "values": {"formation_energy_eV_per_atom": -0.264, "energy_above_hull_meV_per_atom": 24, "cohesive_energy_eV_per_atom": 5.28, "band_gap_eV": 0.0, "states_at_fermi_level_per_eV_per_atom": 0.77, "unenhanced_sommerfeld_coefficient_mJ_per_K2_per_mol_of_atoms": 1.83, "density_g_per_cm3": 8.41, "volume_Å3_per_atom": 23.22, "magnetic_order": "none", "formation_energy_with_spin_orbit_eV_per_atom": -0.243, "band_gap_with_spin_orbit_eV": 0.0, "states_at_fermi_level_with_spin_orbit_per_eV_per_atom": 0.8, "dimensions_of_bonding": 3, "is_polar": false, "nearest_neighbours_Å": {"Zr–Nb": 2.73, "Zr–Bi": 3.06}, "neighbours": {"Zr1": "4 Bi at 3.09 Å, 1 Nb at 3.17 Å and 6 Zr (4 at 3.36 and 2 at 3.41 Å)", "Zr2": "2 Nb at 2.73 Å (88° apart), 2 Bi at 3.06 Å and 8 Zr (4 at 3.36, 2 at 3.39 and 2 at 3.41 Å)", "Nb": "9 Zr (6 at 2.73 and 3 at 3.17 Å)", "Bi": "9 Zr (3 at 3.06 and 6 at 3.09 Å)"}, "shortest_distances_of_other_pairs_Å": {"Nb–Nb": 3.81, "Bi–Bi": 3.81}, "lowest_mixture_of_other_formulas": [{"formula": "Zr3Bi", "space_group": "I-4", "share_of_atoms": 0.889, "formation_energy_eV_per_atom": -0.324, "structure_is_from": "the Materials Project"}, {"formula": "Nb", "share_of_atoms": 0.111}], "energy_above_that_mixture_meV_per_atom": 24}, "structure": {"cell": {"a": 7.958, "c": 3.81}, "sites": [["Zr", "3f", 0.3981, 0, 0], ["Zr", "3g", 0.754, 0, 0.5], ["Nb", "1a", 0, 0, 0], ["Bi", "2d", "1/3", "2/3", 0.5]], "relaxed_in": "r²SCAN", "before_relaxation": {"source": "a calculated one from the Alexandria database", "space_group": "P-62m", "cell": {"a": 8.013, "c": 3.794}, "sites": [["Zr", "3f", 0.3958, 0, 0], ["Zr", "3g", 0.7517, 0, 0.5], ["Nb", "1a", 0, 0, 0], ["Bi", "2d", "1/3", "2/3", 0.5]]}}, "notes_on_the_results": {"notes": ["The relaxed crystal is itself among the listed phases, one from Alexandria.", "No lower state came from starting with parallel spins."]}, "run_times": {"relaxation_and_ground_state": ["The learned potential PET-MAD, first guess at the structure, which DFT may not use (9 atoms): 12 s on 4 vCPUs (AMD EPYC).", "r²SCAN single point, 5 runs (9 atoms): from 11 s (225 k-points, light settings) to 22 s (637 k-points) on 4 vCPUs (AMD EPYC), summing to 84 s.", "r²SCAN relaxation (9 atoms, 250 k-points, 6 steps): 24 s on 4 vCPUs (AMD EPYC).", "r²SCAN single point with band energies (9 atoms, 250 k-points, bands at 128 k-points): 11 s on 16 vCPUs (AMD EPYC).", "r²SCAN single point with density of states (9 atoms, 128 k-points, 1,024-point k-mesh for the density of states): 26 s on 4 vCPUs (AMD EPYC).", "r²SCAN+SOC single point with density of states (9 atoms, 128 k-points, 1,024-point k-mesh for the density of states): 31 s on 16 vCPUs (AMD EPYC).", "Together these used 21 vCPU-minutes."]}}